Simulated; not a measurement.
{"title": "GaCH₃(g) → GaCH₃*, on InP(110)", "sort": "adsorption of a growth species", "process": "epitaxy on InP from the vapour, or its doping, pretreatment or contamination", "equation": "GaCH₃(g) → GaCH₃*", "surface": "InP(110): unreconstructed, and the face of cleavage rather than the usual one of growth. It is clean. In the equation, * marks a group on the surface.", "molecules": ["monomethylgallium"], "series": [{"series": "adsorption of a growth species, as the face changes (reaction: GaCH₃(g) → GaCH₃*; crystal: InP; cover: none)", "what_changes": "the face", "here": "(110)"}, {"series": "adsorption of a growth species, as the crystal changes (reaction: GaCH₃(g) → GaCH₃*; face: (110); cover: none)", "what_changes": "the crystal", "here": "InP"}, {"series": "adsorption of a growth species, as the reaction changes (crystal: InP; face: (110); cover: none)", "what_changes": "the reaction", "here": "GaCH₃(g) → GaCH₃*"}], "method": {"slab": "The slab has 5 atomic layers, and was built at the bulk's r²SCAN+rVV10 lattice constants. Its lowest layer is held, as is the underside's ending of H. The top's reconstruction and cover were chosen, and weren't tested against others. For this record DFT relaxed all but the 24 held atoms of the slab's 72 (In₃₀P₃₀H₁₂), in a periodic cell of 12.49 by 11.77 Å at 90° (1.47 nm²) that is 27.5 Å high.", "dft": "Plane-wave PAW DFT in our DFT code, with a cutoff of 510 eV (around which the plane waves fade out), a 2×2 mesh of k-points shifted from Γ by 0.5 and 0.5 of a step, Gaussian smearing of 0.02 eV and a dipole correction. Each gas is one molecule in a box, at the same cutoff. Structures were converged on r²SCAN+rVV10's own forces, to 0.03 eV/Å unless a doubt says otherwise, by our optimiser, in which a learned potential only chooses the next point. Each energy is then a single point with a search for lower electronic states, magnetic ones included. The values in HSE06-D3(BJ), rev-vdW-DF2, RPBE and ωB97M-V are such single points on r²SCAN+rVV10's structures, and not those methods' own minima or saddles. RPBE has no dispersion term, so can put a state that dispersion binds, as it does a large adsorbed molecule, far too high.", "search": "Where a state's sites or forms were searched, that was done with the potential PET-MAD (PET-MAD-S 1.6, learned from r²SCAN without spin), with D3(BJ) added. DFT relaxed the lowest few, and its lowest is given, passing over any that were seen to have split or swapped atoms. A lower form may exist."}, "known_errors": ["This sort of step hasn't been checked against measurements. Where 17 of our saddles' energies from the gas were set against experiments, mostly for small molecules on silicon and metals, r²SCAN+rVV10 was off by 0.38 eV on average (70% of their mean size), and too low in 16. On the same structures the error was 0.30 eV (55%) in rev-vdW-DF2, 0.28 eV (51%) in RPBE.", "On our structures, mostly of non-metals, VASP's single points repeated 133 of r²SCAN+rVV10's barriers to 0.008 eV on average (1% of their mean size), and 159 reaction energies to 0.012 eV (1%). A finer k-mesh moved such values by under 0.01 eV on average (under 1%), and by 0.17 eV at most.", "Energies are electronic ones, extrapolated to no smearing, with no zero-point, thermal or entropy terms and no spin–orbit coupling. They hold for this slab and coverage, and the slab's size wasn't varied for this case."], "values": [{"quantity": "adsorption energy", "definition": "The energy with the molecule in the lowest place that was found, less that of the surface and the molecule apart, so it's negative where it binds. No path from the gas was calculated.", "eV": {"r²SCAN+rVV10": -1.9, "HSE06-D3(BJ)": -1.9, "rev-vdW-DF2": -1.63, "RPBE": -1.16, "ωB97M-V": -1.53}, "agreement": "The slab's 4 methods with dispersion agree on the sign, and span 0.37 eV, or 19% of r²SCAN+rVV10's value. RPBE, without dispersion, has the same sign as r²SCAN+rVV10."}], "states": {"about": "All of these are r²SCAN+rVV10's, unless a key names another method. An atom's number is its place in the cell, and a bonded neighbour is any atom within about 1.3 times the sum of the covalent radii, which at a saddle can be a mere contact. A slab's gap and edges are those of the whole thin slab at its k-points, surface states and underside included, so they aren't the material's own. Those points omit Γ, so they can overstate even the slab's gap, and serve only to compare states. Where a molecule has no bound empty level, its LUMO is a state of its box. The dipole is the whole cell's, and is positive where its positive end is on top.", "each": [{"state": "the surface", "formula": "In₃₀P₃₀H₁₂", "forms_relaxed_by_dft": 1, "gap_eV": {"r²SCAN+rVV10": 1.96, "HSE06-D3(BJ)": 2.37}, "band_edges_from_the_vacuum_eV": {"r²SCAN+rVV10": {"highest_filled": -5.62, "lowest_empty": -3.65}, "HSE06-D3(BJ)": {"highest_filled": -5.82, "lowest_empty": -3.45}}, "dipole_e_Å": -0.02}, {"state": "GaCH₃ in the gas", "formula": "GaCH₃", "bonded_neighbours_Å": {"Ga1": "C2 2.02", "C2": "H5 1.10, H3 1.10, H4 1.10, Ga1 2.02"}, "bader_charges_e": {"Ga1": 0.51, "C2": -0.47}, "homo_lumo_gap_eV": {"r²SCAN+rVV10": 3.1, "HSE06-D3(BJ)": 3.63}}, {"state": "GaCH₃ on the surface", "formula": "GaIn₃₀P₃₀CH₁₅", "forms_relaxed_by_dft": 5, "bonded_neighbours_Å": {"Ga73": "C74 1.97, P11 2.66, In8 2.73", "C74": "H77 1.09, H75 1.09, H76 1.09, Ga73 1.97"}, "bader_charges_e": {"Ga73": 0.67, "C74": -0.4}, "gap_eV": {"r²SCAN+rVV10": 1.79, "HSE06-D3(BJ)": 2.2}, "band_edges_from_the_vacuum_eV": {"r²SCAN+rVV10": {"highest_filled": -5.32, "lowest_empty": -3.53}, "HSE06-D3(BJ)": {"highest_filled": -5.53, "lowest_empty": -3.33}}, "dipole_e_Å": 0.18, "positions_Å": "In8 4.21 5.96 15.75; P11 6.10 9.95 15.84; Ga73 4.43 8.32 17.11; C74 4.32 9.16 18.88; H75 3.44 8.79 19.41; H76 5.22 8.90 19.45; H77 4.26 10.25 18.81"}]}, "run_times": ["relaxations with the learned potential PET-MAD and D3(BJ) (77 atoms): 152 s on 8 vCPUs (Intel Xeon).", "r²SCAN+rVV10 relaxation in our DFT code, with the learned potential PET-MAD choosing the steps, 6 runs (72 to 77 atoms): 127 to 363 s each on 16 vCPUs (AMD EPYC 9755, Intel Xeon 6975P-C).", "r²SCAN+rVV10 single point in our DFT code, with a search for lower electronic states, 6 runs (72 to 77 atoms): 99 to 377 s each on 16 vCPUs (AMD EPYC, Intel Xeon).", "rev-vdW-DF2 single point in our DFT code, with a search for lower electronic states, 2 runs (72 to 77 atoms): 77 to 84 s each on 16 vCPUs (AMD EPYC).", "RPBE single point in our DFT code, with a search for lower electronic states, 2 runs (72 to 77 atoms): 71 to 113 s each on 16 vCPUs (Intel Xeon).", "HSE06-D3(BJ) single point in our DFT code, with a search for lower electronic states, 2 runs (72 to 77 atoms): 620 to 697 s each on 16 vCPUs (AMD EPYC).", "ωB97M-V single point in our DFT code, with a search for lower electronic states, 2 runs (72 to 77 atoms): 2,843 to 6,929 s each on 16 vCPUs (AMD EPYC, Intel Xeon).", "r²SCAN+rVV10 relaxation of a molecule in our DFT code, with the learned potential PET-MAD choosing the steps (5 atoms): 16 s on 8 vCPUs (AMD EPYC).", "r²SCAN+rVV10 single point of a molecule in our DFT code, with a search for lower electronic states (5 atoms): 24 s on 8 vCPUs (AMD EPYC).", "rev-vdW-DF2 single point of a molecule in our DFT code, with a search for lower electronic states (5 atoms): 12 s on 8 vCPUs (AMD EPYC).", "RPBE single point of a molecule in our DFT code, with a search for lower electronic states (5 atoms): 10 s on 8 vCPUs (AMD EPYC).", "HSE06-D3(BJ) single point of a molecule in our DFT code, with a search for lower electronic states (5 atoms): 21 s on 8 vCPUs (AMD EPYC).", "ωB97M-V single point of a molecule in our DFT code, with a search for lower electronic states (5 atoms): 65 s on 8 vCPUs (AMD EPYC)."]}